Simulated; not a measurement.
{"formula": "Mn2NiPd8", "space_group": "C2/m", "property": "magnetic ground state among collinear orders", "method": {"name": "r²SCAN", "program": "dft", "known_error": "On metals of V to Ni other than oxides and halides in our tests, it told rightly whether a magnet has a net moment or is an antiferromagnet in 82 of 96, made strong magnets' net moments 14% too large on average, and gave moments to 13 of 22 that have no magnetic order. Its competing phases and elements may have used any of our builds. Put on one zero, their energies agreed within 0.13 meV per atom in nine of ten, but about one magnetic run in fifty ended in another state."}, "notes": ["The moments are spins alone, and a site's is that within a sphere whose radius is about 0.4 of its atom's shortest bond.", "A label such as Pd1 counts that element's sites, in the structure's order.", "Moments that are too large can reverse the polarisation's sign, as they do in iron.", "In our tests r²SCAN made most magnetic metals' net moments too large, a few by over half. A weak moment can be several times too large, and even a large one may not be real."], "caution": "Some of these results are doubtful; see the notes after them.", "structure": {"cell": {"a": 13.818, "b": 3.953, "c": 6.127, "beta": 106.29}, "sites": [["Mn", "4i", 0.2756, 0, 0.3551], ["Ni", "2a", 0, 0, 0], ["Pd", "4i", 0.0939, 0, 0.4501], ["Pd", "4i", 0.1791, 0, 0.9131], ["Pd", "4i", 0.3601, 0, 0.8107], ["Pd", "4i", 0.456, 0, 0.2686]], "relaxed_in": "r²SCAN", "starting_structure": "a calculated one from the Alexandria database"}, "values": {"magnetic_order": "ferrimagnetic", "kind_of_order_is_decided_in_this_method": false, "net_moment_μB_per_formula_unit": 1.86, "magnetisation_T": 0.13, "site_moments_μB": {"Mn": [4.11, -4.11], "Ni": 1.22, "Pd1": [0.1, 0.07], "Pd2": 0.11, "Pd3": [0.08, 0.04], "Pd4": [0.17, 0.1]}, "spin_polarisation_at_fermi_level_percent": -32, "list_of_orders": [{"order": "spins opposed in all of the Mn–Mn pairs at 2.93 Å, none at 4.60 Å and none at 5.93 Å", "energy_meV_per_magnetic_atom": -24}, {"order": "the ground state's order (spins opposed in all of the Mn–Mn pairs at 2.93 Å, all at 4.60 Å and all at 5.93 Å)", "energy_meV_per_magnetic_atom": -23}, {"order": "spins opposed in all of the Mn–Mn pairs at 2.93 Å, none at 4.60 Å and all at 5.93 Å", "energy_meV_per_magnetic_atom": -22}, {"order": "spins opposed in all of the Mn–Mn pairs at 2.93 Å, all at 4.60 Å and none at 5.93 Å", "energy_meV_per_magnetic_atom": -19.5}, {"order": "parallel spins", "energy_meV_per_magnetic_atom": 0}]}, "ground_state": {"method": "r²SCAN", "program": "dft", "energy_above_hull_meV_per_atom": 40}, "notes_on_the_results": {"notes": ["By their coarse meshes of k-points, the list's energies can be several meV off.", "The polarisation is averaged over about 0.1 eV, and is negative since it favours the minority spin.", "The magnetic order is undecided, since the lowest states are too close to rank with confidence. One of them has opposed spins and no net moment, and the values are for another. Spins are opposed in all of the Mn–Mn pairs at 2.87 Å and in half of the Mn–Ni pairs at 3.82 Å.", "This is the lowest state found from 13 collinear starts. The list's distances and energies, per Mn or Ni atom, are from rougher runs with fewer k-points, on the structure relaxed from parallel spins. With the two compared states relaxed and with the full k-points, this state lies 28 meV per Mn or Ni atom below parallel spins. The order that is lowest in the list ends 0.6 meV per Mn or Ni atom above this one. The list leaves out further states, from −8.2 up.", "In its magnetic order, a distortion shifts atoms by up to 0.01 Å, which is averaged out in the structure that is given."]}}